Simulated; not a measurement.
{"property": "adsorption energy", "adsorbate": "GeH4", "adsorbate_name": "germane", "adsorbate_formula": "H4Ge", "surface": "bare NiAl(110)", "series": ["Adsorption of the hydrides of Ge, As, Se and Br on bare NiAl(110), changing the element", "Adsorption of the compounds MH4 on bare NiAl(110), changing the central atom M", "Adsorption of GeH4 on bare silicides and aluminides, changing the compound"], "definition": "The energy of the slab with one adsorbate, less those of the relaxed clean slab and the free adsorbate, so that a negative one means binding. It has no zero-point, thermal or spin–orbit term.", "method": "Plane-wave PAW DFT, with a dipole correction and Gaussian smearing of 0.2 eV, extrapolated to none. r²SCAN+rVV10 relaxed the slabs at a cutoff of 570 eV with a shifted 2×2 mesh, and their energies are single points with a Γ-centred 3×3 mesh. rev-vdW-DF2 and vdW-DF2 each relaxed the lowest structure and its references again, with no search of its own (so a looser form may be lower in it) and with the slab scaled to its own lattice, at 510 eV (570 for vdW-DF2). The free adsorbate is in a box, at Γ with 0.01 eV of smearing. The DFT code's cutoffs are the middle of a smooth edge, and its single points have its search for lower electronic states. The slab's runs have no spin.", "slab": "The slab was cut from the bulk crystal, with 4 atomic layers. The lowest 2 are held at the bulk's places. Its cell has 32 Ni and 32 Al, and one adsorbate on one side, which is 1.08 per nm².", "search": "The learned potential PET-MAD with D3 and another learned potential proposed poses from 208 starts and 48 further moves. DFT took a few steps in 12 trials, and went on to relax 7. The search was for the whole molecule, and didn't look for its reactions, whose products may lie much lower. Starts were put in contact, so a barrier may lie between the gas and a structure here.", "known_errors": "Against 16 measured energies of NH₃ and small organic molecules on Cu, Ag, Au and Pt, r²SCAN+rVV10 failed our check. It missed them by 0.22 eV on average (31% of their mean), always binding too strongly, and changes between like cases by 0.22 eV (42%). The other methods' errors in the energies were 11% in rev-vdW-DF2, 34% in vdW-DF2 and 55% in RPBE (4 cases). None of those adsorbates had Ge. Against the RPA on its own structures, on Cu, Ru, Mo and TiN, r²SCAN+rVV10 bound molecules more strongly by 0.42 eV on average (44%, in 38 cases), and atoms and radicals by 0.45 eV (12%, in 17). rev-vdW-DF2 did so by 21% and 13%. In 70 random cases, two searches that were at least as thorough as this one differed by over 0.05 eV in five (by up to 1.2 eV, or about 50%), and in a sixth only one of them found a minimum with the molecule whole. So a lower structure is missed in a few per cent or more. In 25 cases, 1.3 to 2 times the area moved the energy by 0.02 eV on average (1%), and 0.19 at most. On ten metallic faces two more held layers moved CO's and O's energies by 0.06 eV on average (2%), and by 0.13 at most.", "adsorption_energy_eV": {"r²SCAN+rVV10": -0.21, "rev-vdW-DF2": -0.19, "vdW-DF2": -0.18}, "agreement": "The 3 functionals agree on the sign. They span 0.03 eV, or 14% of r²SCAN+rVV10's value.", "lower_product_from_another_start": {"about": "So in r²SCAN+rVV10 the whole adsorbate is at best metastable. The barrier to this wasn't calculated and may be high, and other products may lie lower.", "binding": "It is split into GeH3 (bonded to the surface's Ni) and H (bonded to the surface's Ni). Within the adsorbate 1 Ge–H bond opened.", "energy_from_the_same_zero_eV": {"r²SCAN+rVV10": -1.41, "rev-vdW-DF2": -1.11, "vdW-DF2": -0.16}}, "in_r²SCAN+rVV10": {"geometry": {"about": "A bond here is a distance within 0.4 Å of the sum of two covalent radii, or 0.3 Å with H.", "binding": "No atom of it is within bonding distance of the surface, and it has no ordinary hydrogen bond.", "pair_that_comes_nearest_to_a_bond_ang": {"adsorbate H to surface Al": 3.05}, "height_of_its_lowest_Ge_over_the_outermost_Al_and_Ni_ang": 3.74, "its_most_changed_bonds_free_and_adsorbed_ang": {"Ge–H": [[1.52, 1.526], [1.519, 1.524], [1.519, 1.522], [1.519, 1.522]]}, "largest_move_in_the_slab_but_for_H_ang": {"Al": 0.01}, "shortest_distance_to_its_periodic_images_ang": 7.44}, "parts_of_the_energy_eV": {"straining_the_slab": 0.0, "straining_the_adsorbate": 0.0, "joining_the_two_in_those_shapes": -0.21}, "rVV10's_term_within_the_whole_eV": -0.14, "bader_charges_e": {"net_on_the_adsorbate's_atoms": -0.03}, "dipole_of_the_free_adsorbate_debye": 0.0, "work_function_clean_and_covered_eV": [4.87, 4.75], "vibrations": {"about": "Harmonic and unscaled. The slab is fixed. Modes against the surface are rough, and those under 100 cm⁻¹ aren't listed.", "free_per_cm": [2177, 2176, 2176, 2163, 942, 941, 822, 820, 820], "adsorbed_per_cm": [2160, 2158, 2143, 2125, 925, 920, 811, 810, 791, 144, 122], "change_of_zero_point_energy_on_adsorption_eV": 0.01}, "structure": {"about": "In Å, from the slab's nearest atom, with z along the outward normal.", "cell_ang": [[11.43, 0.0, 0.0], [-5.715, 8.082, 0.0], [0.0, 0.0, 23.0]], "adsorbate": ["Ge 0.01 -1.58 3.65", "H 0.02 -1.48 5.17", "H -1.24 -2.32 3.18", "H 1.25 -2.32 3.16", "H 0.00 -0.18 3.05"], "nearest_atoms_of_the_slab": ["Al 0.00 0.00 0.00", "Ni 1.43 -2.02 -0.19", "Ni -1.43 -2.02 -0.19", "Al 0.00 -4.05 0.00", "Al 2.86 -4.04 0.00", "Al -2.86 -4.04 0.00", "Ni 1.43 2.02 -0.19", "Ni -1.43 2.02 -0.19", "Al 2.86 0.00 0.00", "Al -2.86 0.00 0.00"]}}, "as_the_other_functionals_relaxed_it": {"rev-vdW-DF2": {"lattice_longer_by_percent": 0.8, "distance_from_its_H_to_Al_ang": 3.08}, "vdW-DF2": {"lattice_longer_by_percent": 2.8, "distance_from_its_H_to_Al_ang": 3.44}}, "orbital_levels_from_the_vacuum_eV": {"about": "An empty level within 1.2 eV of the vacuum is left out.", "r²SCAN+rVV10": {"free_adsorbate": {"highest_filled": -8.66}}}, "runs_below": "They are those on the slab with its adsorbate, and any that ran out of memory. The references' had like inputs, and are left out with their warnings. The first steps were stopped after six on purpose, which the DFT code can call a failure.", "run_times": ["relaxations with a learned potential, and not DFT (69 atoms): 13 s on one shared H100.", "search for poses with the learned potential PET-MAD-S 1.6.0 and D3 (69 atoms): 549 s on 16 vCPUs (AMD EPYC).", "r²SCAN+rVV10 first steps from several poses in the DFT code, 4 runs (69 atoms): 189 to 587 s each on 8 vCPUs (AMD EPYC, Intel Xeon).", "r²SCAN+rVV10 relaxation, 3 runs (69 atoms): 38 to 507 s each on 8 vCPUs (AMD EPYC).", "r²SCAN+rVV10 forces at displaced structures, for vibrations, in the DFT code (69 atoms): 1,324 s on 8 vCPUs (AMD EPYC).", "r²SCAN+rVV10 single point, 4 runs (69 atoms): 167 to 272 s each on 8 vCPUs (AMD EPYC, Intel Xeon).", "rev-vdW-DF2 relaxation, 2 runs (69 atoms): 67 to 173 s each on 8 vCPUs (Intel Xeon).", "rev-vdW-DF2 single point, 2 runs (69 atoms): 37 to 44 s each on 8 vCPUs (AMD EPYC).", "vdW-DF2 relaxation, 2 runs (69 atoms): 85 to 345 s each on 8 vCPUs (AMD EPYC, Intel Xeon).", "vdW-DF2 single point, 2 runs (69 atoms): 50 to 57 s each on 8 vCPUs (AMD EPYC)."]}